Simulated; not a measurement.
{"formula": "RbLiTiCl6", "space_group": "P312", "property": "effective masses", "method": {"name": "r²SCAN+rVV10 without spin–orbit coupling or phonons, as the bare bands' conductivity masses, averaged over each edge's carriers at 300 K", "program": "The DFT code and BoltzTraP2 26.3.1"}, "notes": ["A carrier's mass is the harmonic mean over directions.", "The distance to the next band is the least at one k-point, among the states within 0.1 eV of the edge.", "Coordinates of k are in the reciprocal axes of the conventional cell.", "The remaining notes are on the crystal's structure and ground state.", "The gap of a halide in r²SCAN+rVV10 is typically 25 to 35% too narrow, by our tests."], "caution": "Some of these results are doubtful; see the notes after them.", "values": {"electron_mass_mₑ": 11, "electron_masses_by_direction_mₑ": {"in the ab plane": 8.1, "along c": 30}, "electron_density_of_states_mass_mₑ": 13, "effective_density_of_conduction_states_at_300_K_per_cm3": 1.2e+21, "conduction_bottom_at": "Γ", "distance_to_the_next_conduction_band_eV": 0.0, "hole_mass_mₑ": 11, "hole_masses_by_direction_mₑ": {"in the ab plane": 8.3, "along c": 50}, "hole_density_of_states_mass_mₑ": 17, "effective_density_of_valence_states_at_300_K_per_cm3": 1.7e+21, "valence_top_at": "near k = (0.33, 0.33, 0.39)", "distance_to_the_next_valence_band_eV": 0.0}, "structure": {"cell": {"a": 6.344, "c": 7.193}, "sites": [["Rb", "1a", 0, 0, 0], ["Li", "1d", "1/3", "2/3", 0.5], ["Ti", "1f", "2/3", "1/3", 0.5], ["Cl", "6l", 0.3778, 0.0203, 0.6893]], "relaxed_in": "r²SCAN+rVV10", "starting_structure": "a calculated one from the Alexandria database"}, "ground_state": {"method": "r²SCAN+rVV10", "program": "dft", "energy_above_hull_meV_per_atom": 46, "magnetic_order": "none"}, "notes_on_the_results": {"on_the_method": {"known_error": "We have no test on bands as narrow as its electrons' and holes', whose masses depend strongly on the functional, and whose real carriers often hop as small polarons."}}, "run_times": {"this_property": ["r²SCAN+rVV10 single point with band energies (9 atoms, 4×4×4 k-mesh, bands at 40 k-points): 15 s on 4 vCPUs (Intel Xeon).", "r²SCAN+rVV10 single point with band energies, 4 runs (9 atoms, 4×4×4 k-mesh): from 5 s (bands at 74 k-points) to 41 s (bands at 320 k-points) on 16 vCPUs, summing to 73 s.", "BoltzTraP2, band interpolation and Boltzmann transport (9 atoms, 8 bands, 310 irreducible k-points): 8 s on 4 vCPUs (AMD EPYC).", "Together these used 21 vCPU-minutes."]}}